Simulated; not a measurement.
{"material": "amorphous SiO₂/largely crystalline HfO₂ with an oxide layer of Yb", "family": "dipole layers between amorphous silica and largely crystalline hafnia", "design": {"dopant": "Yb", "codopant": null, "share": 50}, "added_cations_1e14_per_cm2": {"Yb": 7.26}, "method": "Learned potentials made this structure. NEP89 quenched the two films, and PET-MAD relaxed them, and then, with every mass set to 25 u, melted the middle of the stack at 5000 K, held it at 3200 K for 4.5 ps, cooled it to 1400 K in 9 ps and then to 100 K, and relaxed it. r²SCAN in VASP at 420 eV (PAW, Γ point, dipole correction) then relaxed it for up to 12 steps, towards 0.12 eV/Å. Atoms tagged 0 stayed where the potentials put them, and those tagged 2 moved as one body. A threshold shift is the vacuum step of a blank, which is the same stack with a layer of HfO₂, less this stack's. The learned potential is poor for open 4f shells, so it melted Lu in place of Yb, and only the DFT relaxation tells the two apart. There Yb is trivalent, with its 4f electrons held in the core, so their levels are left out of the gap. Our DFT code has no PAW file of Eu, Gd or Yb with 4f in the core, so VASP calculated these cells. The undoped ones are our DFT code's.", "check_against_measurements": "This method missed its check: for six elements, differences between mean shifts were 0.32 V off, where 0.25 was allowed and predicting no change gives 0.44. That supports a large change's direction, and not its size. The other quantities are unchecked. No measured shift was compared for Yb.", "limits": "There is no silicon channel, gate metal or fixed charge, and the layer was put at the interface by hand. The potentials have no explicit long-range electrostatics. PET-MAD's energies favour large dipoles more than r²SCAN's do, so it probably exaggerates differences between layers. The slab's free faces can set its gap. The melt's height is fixed by an assumed volume for each oxide, which the added thickness mostly repeats.", "note": "This is one small glass. Its step scatters from glass to glass by 0.6 to 1.2 V, depending on the layer, so only the mean of many is a prediction. A state's shares are of its weight inside VASP's PAW spheres, and another division would give other shares.", "zero_of_the_shifts": "The blank only adds HfO₂ to HfO₂, which should shift nothing, yet its vacuum step lies 0.26 ± 0.05 V from that of the stack with no layer, for an unknown cause. So the zero of these shifts is unsure by about that much, and those from the blank were mostly more negative than the measured ones.", "threshold_shift_of_all_cells_V": {"mean": -0.272, "standard_error": 0.088, "cells": 127, "mean_from_the_stack_with_no_layer": -0.004}, "r2SCAN": {"vacuum_step_hafnia_less_silica_eV": -0.364, "slab_gap_eV": 3.789, "highest_filled_state_shares": {"Si": 0.0, "O": 0.92, "Hf": 0.07, "Yb": 0.01}, "lowest_empty_state_shares": {"Si": 0.03, "O": 0.22, "Hf": 0.48, "Yb": 0.27}, "threshold_shift_V": -1.04, "largest_force_left_eV_per_angstrom": 0.278, "dopants": {"Yb": {"effective_coordination_number": 4.93, "oxygen_bond_angstrom": 2.178, "share_of_its_oxygens_on_Si": 0.39, "share_of_its_oxygens_on_Hf": 0.71}}, "Si_O_Si_bridges": 40, "oxygens_on_one_Si": 16, "O_O_bonds": 0}, "structure_from_the_learned_potentials": {"cell_angstrom": [10.5, 10.5, 29.0], "elements": "Si O Si O O Si Si O Si O O O O Si O Si O O O O Si O Si O O Si Si Si O O O O Si O O Si O O O Si O O O Si O Si O O O O O O O Si Si O O O O O O O Si Si Si O Si O O Si O O O Hf O O O Hf Hf O Hf O O O O O O O O O O Hf O O O Hf O O O Hf O O O O O Hf O O O Hf O Hf O Hf Hf O Hf O O O O O Hf Hf O Hf Hf O O O Hf O Hf Hf O O Hf O O O Hf O Hf Hf O O O Yb O O O Yb O Yb Yb Yb O Yb O Yb O O O Yb", "tags": "00001100011011111111101000011110101011010100110101001100111000000000110012211121221212212221111111212211222122122122121112221111221221122122211111111111111111111111", "positions_angstrom": [[4.75, 7.036, 8.621], [2.42, 5.132, 5.875], [0.911, 1.338, 6.14], [9.968, 1.146, 5.371], [8.282, 1.721, 12.188], [7.27, 5.614, 9.221], [4.015, 5.354, 6.252], [6.361, 6.863, 8.831], [9.177, 10.267, 5.804], [1.829, 6.411, 8.892], [6.335, 10.407, 12.066], [8.077, 5.046, 7.973], [9.204, 1.832, 17.277], [2.973, 10.322, 9.949], [6.41, 4.432, 9.95], [2.23, 6.867, 13.706], [2.428, 4.322, 10.576], [7.661, 4.469, 12.42], [4.269, 0.611, 9.181], [10.272, 7.582, 9.891], [1.616, 4.831, 9.305], [4.184, 5.686, 7.861], [3.976, 7.975, 11.466], [8.884, 2.545, 8.086], [4.571, 6.675, 5.464], [6.017, 2.934, 6.228], [1.333, 4.062, 6.468], [6.907, 1.258, 11.481], [2.722, 7.297, 12.233], [10.245, 5.862, 12.059], [3.704, 9.536, 11.192], [9.097, 10.41, 7.444], [9.831, 6.586, 13.48], [2.568, 8.235, 5.484], [3.396, 2.508, 13.84], [8.727, 3.839, 7.112], [10.405, 10.297, 12.281], [6.891, 1.224, 9.844], [7.56, 3.459, 6.023], [9.842, 6.125, 10.503], [10.188, 4.301, 6.475], [5.901, 2.567, 11.852], [1.618, 2.688, 5.634], [0.97, 7.788, 8.836], [1.983, 9.124, 9.273], [0.328, 0.936, 11.25], [4.386, 8.223, 7.56], [0.278, 2.443, 12.043], [6.209, 0.022, 7.479], [9.865, 0.874, 9.906], [0.701, 8.116, 7.302], [10.209, 9.089, 5.283], [1.914, 0.879, 10.671], [3.676, 1.368, 15.001], [6.171, 10.5, 5.849], [0.667, 1.459, 7.739], [10.494, 4.89, 9.694], [3.228, 7.335, 14.862], [4.167, 7.189, 10.088], [5.818, 1.536, 5.388], [7.659, 10.104, 5.274], [1.819, 3.884, 7.99], [4.148, 8.184, 5.938], [5.887, 1.155, 8.589], [1.2, 8.951, 5.998], [4.926, 4.071, 5.835], [9.696, 1.158, 8.33], [5.078, 9.391, 5.348], [8.541, 7.532, 13.218], [6.308, 4.13, 11.512], [1.77, 10.483, 6.009], [5.759, 2.565, 7.798], [9.348, 0.437, 19.512], [4.281, 2.493, 23.302], [0.281, 9.497, 21.714], [9.72, 3.803, 19.478], [0.044, 5.929, 17.473], [2.87, 4.228, 18.407], [6.947, 7.743, 22.199], [5.321, 7.899, 12.387], [4.283, 5.992, 23.301], [3.138, 0.744, 23.724], [4.231, 9.871, 18.4], [5.58, 7.742, 23.672], [1.048, 7.66, 20.008], [0.283, 5.995, 21.713], [5.531, 9.496, 21.715], [6.808, 2.61, 18.071], [0.328, 4.243, 23.668], [8.057, 2.493, 21.91], [8.059, 5.994, 21.908], [9.225, 9.986, 17.148], [4.732, 4.657, 19.134], [7.274, 10.224, 17.507], [1.811, 0.403, 20.003], [0.293, 9.505, 19.658], [9.496, 5.421, 14.557], [1.709, 4.666, 19.886], [8.387, 4.244, 23.721], [10.397, 5.695, 19.54], [5.528, 2.495, 21.715], [3.139, 7.744, 23.723], [6.186, 6.645, 17.539], [6.705, 1.048, 20.078], [0.278, 2.492, 21.711], [9.532, 2.492, 23.298], [3.136, 4.244, 23.726], [6.992, 4.061, 20.145], [5.578, 4.242, 23.671], [9.535, 9.492, 23.302], [3.672, 2.316, 18.697], [9.532, 5.992, 23.299], [0.331, 0.744, 23.671], [9.04, 3.187, 13.354], [1.696, 4.244, 22.198], [2.809, 9.494, 21.911], [0.479, 1.802, 16.234], [5.531, 5.993, 21.714], [7.184, 10.427, 14.6], [3.137, 5.505, 16.868], [1.422, 3.384, 17.174], [8.389, 0.745, 23.726], [4.283, 9.494, 23.3], [6.946, 0.744, 22.2], [0.174, 3.103, 14.732], [4.744, 6.588, 16.071], [6.43, 5.958, 19.451], [8.405, 6.058, 19.071], [2.806, 2.494, 21.913], [2.81, 5.992, 21.912], [5.517, 2.751, 19.583], [5.579, 0.745, 23.673], [1.695, 0.743, 22.196], [2.755, 0.556, 18.27], [2.521, 1.168, 16.123], [8.058, 9.494, 21.918], [1.698, 7.744, 22.197], [5.037, 1.986, 15.681], [8.389, 7.741, 23.725], [0.33, 7.745, 23.67], [6.945, 4.244, 22.197], [0.821, 10.44, 17.666], [5.653, 9.539, 13.767], [8.579, 2.266, 19.265], [9.944, 0.392, 15.303], [7.575, 2.863, 14.63], [5.652, 5.242, 15.003], [6.132, 9.659, 19.265], [5.219, 4.939, 12.38], [8.242, 6.151, 10.389], [2.012, 5.234, 13.808], [7.08, 1.497, 16.252], [9.018, 8.518, 15.807], [2.069, 3.551, 12.437], [9.116, 9.645, 13.847], [6.576, 6.458, 13.37], [0.671, 7.427, 13.954], [5.497, 3.389, 14.08], [4.032, 10.444, 14.353], [8.659, 6.908, 17.131], [6.632, 7.803, 20.1], [5.943, 7.852, 14.908], [9.475, 8.463, 18.411], [0.974, 4.985, 15.809]]}, "structure_after_r2SCAN": {"cell_angstrom": [10.5, 10.5, 29.0], "elements": "Si O Si O O Si Si O Si O O O O Si O Si O O O O Si O Si O O Si Si Si O O O O Si O O Si O O O Si O O O Si O Si O O O O O O O Si Si O O O O O O O Si Si Si O Si O O Si O O O Hf O O O Hf Hf O Hf O O O O O O O O O O Hf O O O Hf O O O Hf O O O O O Hf O O O Hf O Hf O Hf Hf O Hf O O O O O Hf Hf O Hf Hf O O O Hf O Hf Hf O O Hf O O O Hf O Hf Hf O O O Yb O O O Yb O Yb Yb Yb O Yb O Yb O O O Yb", "tags": "00001100011011111111101000011110101011010100110101001100111000000000110012211121221212212221111111212211222122122122121112221111221221122122211111111111111111111111", "positions_angstrom": [[4.75, 7.036, 8.621], [2.42, 5.132, 5.875], [0.911, 1.338, 6.14], [9.968, 1.146, 5.371], [8.3, 1.637, 12.199], [7.261, 5.601, 9.217], [4.015, 5.354, 6.252], [6.361, 6.863, 8.831], [9.177, 10.267, 5.804], [1.826, 6.41, 8.873], [6.39, 10.295, 11.986], [8.077, 5.046, 7.973], [9.208, 1.701, 17.18], [2.979, 10.329, 9.925], [6.417, 4.39, 9.913], [2.187, 6.866, 13.673], [2.417, 4.326, 10.559], [7.651, 4.392, 12.383], [4.283, 0.614, 9.17], [10.271, 7.561, 9.888], [1.608, 4.835, 9.291], [4.184, 5.686, 7.861], [3.931, 7.964, 11.436], [8.884, 2.545, 8.086], [4.571, 6.675, 5.464], [6.017, 2.934, 6.228], [1.333, 4.062, 6.468], [6.937, 1.182, 11.457], [2.667, 7.313, 12.2], [10.242, 5.795, 12.034], [3.696, 9.531, 11.166], [9.097, 10.41, 7.444], [9.787, 6.54, 13.437], [2.568, 8.235, 5.484], [3.405, 2.479, 13.77], [8.727, 3.839, 7.112], [10.486, 10.273, 12.233], [6.92, 1.205, 9.818], [7.56, 3.459, 6.023], [9.832, 6.099, 10.487], [10.188, 4.301, 6.475], [5.913, 2.484, 11.822], [1.618, 2.688, 5.634], [0.97, 7.788, 8.836], [1.977, 9.126, 9.26], [0.358, 0.939, 11.216], [4.386, 8.223, 7.56], [0.281, 2.438, 11.992], [6.209, 0.022, 7.479], [9.868, 0.865, 9.897], [0.701, 8.116, 7.302], [10.209, 9.089, 5.283], [1.933, 0.909, 10.621], [3.679, 1.293, 14.882], [6.171, 10.5, 5.849], [0.667, 1.459, 7.739], [10.481, 4.88, 9.648], [3.174, 7.34, 14.837], [4.125, 7.177, 10.063], [5.818, 1.536, 5.388], [7.659, 10.104, 5.274], [1.819, 3.884, 7.99], [4.148, 8.184, 5.938], [5.887, 1.155, 8.589], [1.2, 8.951, 5.998], [4.926, 4.071, 5.835], [9.696, 1.158, 8.33], [5.078, 9.391, 5.348], [8.499, 7.471, 13.103], [6.304, 4.053, 11.467], [1.77, 10.483, 6.009], [5.759, 2.565, 7.798], [9.348, 0.294, 19.371], [4.231, 2.334, 23.121], [0.23, 9.338, 21.533], [9.697, 3.666, 19.329], [0.059, 5.83, 17.347], [2.885, 4.077, 18.285], [6.896, 7.584, 22.018], [5.285, 7.841, 12.332], [4.233, 5.833, 23.12], [3.087, 0.585, 23.543], [4.234, 9.74, 18.195], [5.53, 7.583, 23.49], [1.022, 7.514, 19.848], [0.232, 5.836, 21.532], [5.481, 9.337, 21.534], [6.808, 2.468, 17.935], [0.278, 4.084, 23.487], [8.007, 2.334, 21.729], [8.009, 5.835, 21.727], [9.238, 9.876, 17.004], [4.735, 4.502, 18.975], [7.288, 10.093, 17.365], [1.808, 0.234, 19.83], [0.286, 9.354, 19.496], [9.428, 5.384, 14.519], [1.691, 4.518, 19.722], [8.337, 4.085, 23.54], [10.368, 5.537, 19.39], [5.478, 2.336, 21.534], [3.089, 7.585, 23.542], [6.104, 6.566, 17.433], [6.673, 0.886, 19.908], [0.227, 2.333, 21.53], [9.482, 2.333, 23.117], [3.086, 4.085, 23.545], [6.977, 3.897, 19.981], [5.528, 4.083, 23.49], [9.485, 9.334, 23.121], [3.657, 2.165, 18.568], [9.482, 5.833, 23.118], [0.28, 0.586, 23.49], [9.039, 3.143, 13.335], [1.646, 4.085, 22.017], [2.759, 9.335, 21.73], [0.474, 1.698, 16.147], [5.481, 5.834, 21.533], [7.168, 10.349, 14.5], [3.129, 5.348, 16.718], [1.42, 3.259, 17.069], [8.339, 0.586, 23.545], [4.233, 9.335, 23.119], [6.896, 0.585, 22.019], [0.182, 3.059, 14.659], [4.701, 6.517, 15.987], [6.433, 5.802, 19.296], [8.386, 5.913, 18.855], [2.756, 2.335, 21.732], [2.76, 5.834, 21.73], [5.507, 2.593, 19.424], [5.529, 0.586, 23.492], [1.645, 0.584, 22.015], [2.751, 0.418, 18.11], [2.518, 1.066, 15.991], [8.008, 9.335, 21.736], [1.647, 7.584, 22.016], [5.054, 1.872, 15.568], [8.338, 7.582, 23.544], [0.28, 7.586, 23.488], [6.895, 4.085, 22.016], [0.808, 10.348, 17.494], [5.65, 9.461, 13.69], [8.564, 2.12, 19.159], [9.899, 0.362, 15.16], [7.584, 2.818, 14.592], [5.623, 5.19, 14.916], [6.127, 9.489, 19.097], [5.208, 4.869, 12.315], [8.232, 6.13, 10.387], [2.014, 5.227, 13.762], [7.102, 1.386, 16.148], [9.049, 8.436, 15.636], [2.078, 3.547, 12.412], [9.105, 9.606, 13.709], [6.537, 6.405, 13.306], [0.619, 7.388, 13.905], [5.51, 3.335, 14.037], [4.027, 10.391, 14.179], [8.697, 6.791, 16.937], [6.624, 7.638, 19.941], [5.908, 7.783, 14.831], [9.48, 8.34, 18.232], [1.012, 4.888, 15.749]]}, "run_times": ["melt and quench of 2 cells with the learned potential PET-MAD, 64 runs (164 atoms): 2,050 to 5,884 s each on 4 vCPUs (AMD EPYC, Intel Xeon).", "r²SCAN relaxation in VASP, 128 runs (164 atoms): 921 to 14,231 s each on 16 vCPUs (AMD EPYC, Intel Xeon).", "HSE06 single point in VASP, 4 runs (164 atoms): 1,206 to 1,840 s each on 16 vCPUs (AMD EPYC)."]}